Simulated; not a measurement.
{"subject": "a clean grain boundary", "material": "W (bcc)", "boundary": "Σ25 (534)[11-2] symmetric tilt boundary", "method": "Plane-wave PAW DFT in our DFT code, at 0 K, without vibrations or spin–orbit coupling. The cell is a periodic bicrystal of 56 atoms, with two equivalent boundaries about 13 Å apart. r²SCAN relaxed its atoms (to 0.01 eV/Å, from a shaken start in place of the program's test for saddles) and its third vector, with the other two held at r²SCAN's bulk lattice. The boundary's energy is the bicrystal's excess over the perfect crystal, on the same k-points in the plane. The work of separation is the energy to part one boundary into two faces in the same repeat, so it has no plastic work and no larger reconstruction. The faces are as the cut leaves them, and may keep part of the boundary. r²SCAN relaxed the faces on a coarser mesh, and their energy is on the bicrystal's. The values in PBEsol and RPBE are single points on r²SCAN's structures, scaled evenly to each method's own bulk volume. The bicrystal's mesh has 94 k-points, a Gaussian smearing of 0.15 eV is extrapolated to none, and the smooth cutoff's middle is 450 eV in r²SCAN, 450 eV in PBEsol and 450 eV in RPBE. The search for lower electronic states was on for these energies.", "search": "Potentials only proposed the structures. 1,563 trials, many with annealing, varied the grains' slide and the boundary's number of atoms, in repeats of up to 2 coincidence cells. Most ran on the learned potential NEP89, and the learned potential PET-MAD ranked the best. The first two searches, which were independent, ended on the same energy. No other form came close on the potential, and r²SCAN relaxed this one. The cut is the weakest that the potential found among 40 flat and wavy ones.", "lab_check": "This sort missed its lab check, of clean boundaries in metals. The median of three of our higher-energy boundaries stood for a polycrystal. The energies were measured hot, and ours are at 0 K. Works of separation are unchecked.", "our_tests": "These are of samples from all our crystals. Of 62 boundaries searched again, about three times as long and from other seeds, 4 fell by 3 to 5% in energy and no other by over 1%. In 30, grains 1.7 times as thick changed the energy by 1.3% on average (at most 6.5%), and the excess volume by 0.03 Å (10% of its mean). Relaxing 13 again, with no symmetry and the program's own tolerances and test for saddles, left 12 within 0.5%, while one grain of the other transformed. On six, VASP's r²SCAN was within 3% of our DFT code's in the work of separation, and in the energy within 4%, or 0.003 J/m² for a twin of 0.02.", "geometry": {"relation": "The upper grain is the lower one turned by 180° about the boundary's normal.", "disorientation_deg": 51.7, "lower_grain's_directions": {"x": "[11-2]", "y": "[-571]"}, "r²SCAN_lattice_constants_A": [3.169, 3.169, 3.169], "in_series": ["symmetric tilt about [11-2], at 156.9° (the tilt angle, which is 0° on (1-10))"]}, "boundary_energy_J_m2": {"r²SCAN": 2.56, "PBEsol": 2.437, "RPBE": 2.274}, "work_of_separation_J_m2": {"r²SCAN": 5.27, "PBEsol": 5.47, "RPBE": 4.57}, "agreement": "The methods agree on the sign of the boundary's energy, and span 11% of r²SCAN's value. The methods agree on the sign of the work of separation, and span 17% of r²SCAN's value.", "r²SCAN_plain_faces": {"about": "r²SCAN relaxed the perfect crystal's slab, 14 Å thick or more and in its smallest repeat, at the flat cut on this plane that the potential found weakest. Where the grains' planes differ, it's the mean of their two slabs. The work to those faces is the work of that cleaving less the boundary's energy.", "work_of_cleaving_the_perfect_crystal_J_m2": 7.85, "work_of_separation_to_those_faces_J_m2": 5.29}, "r²SCAN_form": {"about": "A bond joins atoms within 3.83 Å. An atom is disturbed if its nearest shells, of twelve or more atoms, lie, as a root mean square, over a tenth of the shortest bond from their places in either grain. A hole's radius is the distance from its middle to the nearest nucleus. Counts are for one boundary.", "excess_volume_A3_per_A2": 0.26, "repeat_in_coincidence_cells": 1, "repeat's_area_A2": 35.5, "the_boundary's_plane_is": "no mirror or glide plane", "disturbed_atoms_per_nm2": 33.8, "net_bonds_missing_per_nm2": 5.6, "bonds_cut_in_separation_per_nm2": 62.0, "shortest_distances_A": {"bicrystal": {"W–W": 2.52}, "bulk": {"W–W": 2.74}}, "roomiest_hole's_radius_A": {"bicrystal": 2.12, "bulk": 1.77}}, "r²SCAN_sites": {"about": "The 12 most disturbed of the boundary's unlike sites, and then the bulk's.", "columns": ["element", "height_over_the_boundary_A", "in_each_repeat", "bonds", "shortest_bond_A", "mean_bond_A", "voronoi_volume_A3", "bader_charge_e"], "rows": [["W", 0.11, 1, 12, 2.53, 2.84, 15.7, -0.1], ["W", 0.19, 1, 14, 2.67, 2.98, 17.0, 0.05], ["W", 0.54, 1, 15, 2.69, 3.13, 18.7, 0.01], ["W", -1.12, 1, 13, 2.52, 2.92, 15.7, -0.08], ["W", 1.39, 1, 13, 2.52, 2.92, 15.7, -0.11], ["W", -1.61, 1, 15, 2.68, 3.11, 18.2, 0.05], ["W", -1.24, 1, 13, 2.68, 2.94, 16.9, -0.04], ["W", 1.6, 1, 14, 2.71, 2.98, 16.4, -0.01], ["W", -2.35, 1, 13, 2.53, 2.88, 15.5, -0.05], ["W", 2.03, 1, 14, 2.68, 3.0, 17.2, 0.08], ["W", -2.58, 1, 14, 2.68, 2.97, 16.3, -0.04], ["W", -3.03, 1, 14, 2.68, 2.99, 17.0, 0.07], ["W", "bulk", null, 14, 2.74, 2.93, 15.9, 0.0]]}, "r²SCAN_structure": {"about": "The relaxed bicrystal, in Cartesian Å. One boundary lies at z = 12.81, and the other at about 0.", "cell": [[5.175, -4.574, 0.0], [2.587, 4.574, 0.0], [0.0, 0.0, 25.61]], "atoms": ["W 2.69 3.23 0.11", "W 6.53 0.97 0.19", "W 2.75 -1.19 0.54", "W 1.45 1.13 1.39", "W 5.27 -1.06 1.60", "W 4.08 1.33 2.03", "W 2.72 3.72 2.62", "W 4.00 -3.04 2.95", "W 2.75 -0.69 3.42", "W 1.43 1.70 3.93", "W 5.31 -0.49 4.32", "W 4.04 1.88 4.77", "W 2.73 4.26 5.24", "W 4.02 -2.50 5.68", "W 2.74 -0.13 6.13", "W 1.44 2.25 6.57", "W 5.31 0.07 7.03", "W 4.03 2.44 7.48", "W 0.15 0.24 7.89", "W 4.01 -1.94 8.39", "W 2.74 0.42 8.84", "W 6.61 -1.76 9.19", "W 5.28 0.64 9.77", "W 4.05 2.97 10.22", "W 5.33 -3.77 10.46", "W 3.95 -1.33 11.19", "W 2.69 1.00 11.56", "W 6.58 -1.19 11.69", "W 5.07 -3.23 12.91", "W 1.23 -0.97 12.99", "W 5.01 1.19 13.34", "W 6.31 -1.13 14.19", "W 2.50 1.06 14.41", "W 3.69 -1.33 14.84", "W 5.05 -3.72 15.42", "W 3.76 3.04 15.76", "W 5.01 0.69 16.23", "W 6.33 -1.70 16.73", "W 2.45 0.49 17.12", "W 3.73 -1.88 17.57", "W 5.04 -4.26 18.04", "W 3.74 2.50 18.48", "W 5.02 0.13 18.93", "W 6.32 -2.25 19.37", "W 2.45 -0.07 19.83", "W 3.73 -2.44 20.28", "W 7.61 -0.24 20.70", "W 3.75 1.94 21.19", "W 5.02 -0.42 21.65", "W 1.15 1.76 21.99", "W 2.48 -0.64 22.58", "W 3.72 -2.97 23.03", "W 2.43 3.77 23.26", "W 3.81 1.33 24.00", "W 5.08 -1.00 24.37", "W 1.18 1.19 24.49"]}, "run_times": ["search for the boundary's low forms, on the learned potential NEP89 (in LAMMPS) and the learned potential PET-MAD, 2 runs: 332 to 394 s each on 16 vCPUs (AMD EPYC).", "r²SCAN relaxation of the bulk, in our DFT code (1 atoms): 18 s on 16 vCPUs (AMD EPYC).", "r²SCAN relaxation of one form of the boundary, with single points of it and of the perfect crystal, in our DFT code (56 atoms): 566 s on 16 vCPUs (Intel Xeon Platinum 8375C).", "r²SCAN single points of the bicrystal and the perfect crystal, in our DFT code (56 atoms): 603 s on 16 vCPUs (Intel Xeon).", "search for the weakest cut, on the learned potential PET-MAD (56 atoms): 45 s on 16 vCPUs (Intel Xeon).", "r²SCAN relaxation and single point of the cleaved cell, in our DFT code, 2 runs (32 to 56 atoms): 276 to 789 s each on 16 vCPUs (AMD EPYC, Intel Xeon 6975P-C).", "PBEsol relaxation of the bulk, in our DFT code (1 atoms): 13 s on 16 vCPUs (AMD EPYC).", "PBEsol single points of the bicrystal and the perfect crystal, in our DFT code (56 atoms): 431 s on 16 vCPUs (Intel Xeon 6975P-C).", "PBEsol single point of the cleaved cell, in our DFT code (56 atoms): 412 s on 16 vCPUs (Intel Xeon 6975P-C).", "RPBE relaxation of the bulk, in our DFT code (1 atoms): 14 s on 16 vCPUs (AMD EPYC).", "RPBE single points of the bicrystal and the perfect crystal, in our DFT code (56 atoms): 345 s on 16 vCPUs (Intel Xeon 6975P-C).", "RPBE single point of the cleaved cell, in our DFT code (56 atoms): 465 s on 16 vCPUs (Intel Xeon).", "search for the perfect crystal's weakest flat cut, on the learned potential PET-MAD (32 atoms): 26 s on 8 vCPUs (AMD EPYC)."]}